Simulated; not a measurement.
{"formula": "Li2EuSiSe4", "space_group": "I-42m", "property": "refractive index and optical absorption", "method": {"name": "r²SCAN by independent particles, moved to HSE06's gap, without excitons, local fields, phonons or spin–orbit coupling", "program": "dft", "known_error": "We have no test on magnets, and in our tests on 54 other crystals with direct gaps over 1.2 eV, it missed the refractive index measured below the gap by 3% on average."}, "notes": ["The onsets share the error of HSE06's gap. In our tests on three rock-salt chalcogenides of divalent europium, HSE06's gap was 1 to 1.5 eV narrower than the measured one, and we have no test on its other compounds.", "The remaining notes are on the crystal's structure and ground state.", "r²SCAN can make the volume of a compound of divalent Eu 5% too small.", "r²SCAN puts europium's filled 4f states too high, so the real gap may be much wider than r²SCAN's.", "r²SCAN can choose the wrong magnetic order, or give one to a crystal that really has none."], "caution": "Some of these results are doubtful; see the notes after them.", "values": {"refractive_index_at_long_wavelengths": 2.19, "electronic_permittivity": 4.8, "refractive_index_at_589_nm": 2.28, "refractive_index_at_589_nm_by_polarisation": {"across c": 2.28, "along c": 2.26}, "birefringence_at_long_wavelengths": 0.021, "birefringence_at_589_nm": 0.024, "abbe_number": null, "onset_of_direct_absorption_at_1_per_μm_eV": 2.92, "onset_above_band_gap_eV": 0.43, "onset_of_direct_absorption_at_10_per_μm_eV": 3.44, "direct_absorption_at_589_nm_per_μm": 0, "efficiency_of_an_ideal_solar_cell_0.5_μm_thick_by_direct_absorption_percent": 7.3}, "structure": {"cell": {"a": 6.841, "c": 7.947}, "sites": [["Li", "4d", 0, 0.5, 0.25], ["Eu", "2a", 0, 0, 0], ["Si", "2b", 0, 0, 0.5], ["Se", "8i", 0.1938, 0.1938, 0.3376]], "relaxed_in": "r²SCAN", "starting_structure": "a calculated one, made by putting other elements into a structure from the Materials Project or the Crystallography Open Database and relaxing it with the learned potential PET-OMat"}, "ground_state": {"method": "r²SCAN", "program": "dft", "energy_above_hull_meV_per_atom": 4, "magnetic_order": "antiferromagnetic"}, "notes_on_the_results": {"notes": ["Every transition is moved up by 1.81 eV, which makes the least direct gap 2.52 eV, as in HSE06. The band gap in HSE06 is 2.49 eV, and without phonons nothing is absorbed between the two.", "The transition across r²SCAN's least direct gap is weak: its Kane energy 2|p|²/m is 0.07 eV, as a mean over polarisations (0.06 across c and 0.09 along c). That is summed over the 7 transitions within about 0.03 eV of the lowest. No transition at that point up to 3.0 eV higher has a mean Kane energy of 1 eV.", "Direct absorption that is under 1 per μm, but can still matter in a thick piece, begins at the least direct gap of 2.52 eV.", "Some polarisation reaches 1 per μm at 2.71 eV, and at 3.09 eV all of them do, a spread of 0.38 eV. By axis, it is first reached at 3.09 eV across c and 2.71 eV along c.", "Up to 10 eV, the mean ε₂, smoothed by 0.1 eV, has peaks of 1.2 at 3.5 eV, 0.69 at 4.5 eV and 9.8 at 8.3 eV.", "The mean index rises by 0.0917 from 656 to 486 nm, for an Abbe number of 13.9, which doesn't count, since the crystal absorbs at or near those wavelengths.", "Sunlight (AM1.5G) offers 6.3 mA/cm² above the band gap of 2.49 eV, of which a film 500 nm thick on a mirror, with no reflection at its front, absorbs 3.6. With only the radiative loss of a perfect absorber with that gap, a film's efficiency would be 7.3%. That is as uncertain as the absorption near the edge.", "The shift exceeds the gap that it corrects, so the strength of the absorption near the edge is uncertain. Where that absorption is strong, the index is uncertain too, even at long wavelengths. In a magnet one shift for all transitions is crude, and those within an ion's own shell, which colour many such crystals, are missing. r²SCAN misplaces the f levels of Eu, so the transitions from or to them are unreliable."]}, "run_times": {"this_property": ["HSE06 single point with band energies (16 atoms, 3×3×3 k-mesh, bands at 5 k-points, spin-polarised): 40 s on 16 vCPUs (AMD EPYC).", "r²SCAN single point with independent-particle optics (16 atoms, 96 k-points, 48-point k-mesh for the optics, 184 bands, k·p interpolation between the k-points, spin-polarised): 2.9 min on 4 vCPUs (Intel Xeon).", "r²SCAN single point with independent-particle optics (16 atoms, 96 k-points, 1 k-point for the optics, 48 empty bands, spin-polarised): 96 s on 4 vCPUs (Intel Xeon).", "Together these used 29 vCPU-minutes."]}}